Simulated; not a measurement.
{"formula": "K2PdF6", "space_group": "P-3m1", "property": "Bader charges", "method": {"name": "r²SCAN, with Bader's analysis of the density", "program": "our DFT code", "known_error": "In our tests on over 100 crystals, our DFT code's and VASP's mean charges of an element differed by 0.01 e in the median, and by about 0.3 e at most, in perchlorates, where our DFT code's match a calculation with all the electrons."}, "notes": ["A Bader charge is not an oxidation state: in a salt it's usually smaller, and in an alloy it also counts how the atoms share the space.", "Our own script averages the atoms' charges, and gives any maximum of the density on a bond between two like atoms of a non-metal or metalloid to those atoms.", "The remaining notes are on the crystal's structure and ground state.", "In our tests on compounds of Rh, Ir, Pd, Pt or Au with oxygen or a halogen, the gap in r²SCAN was typically 30 to 50% narrower than HSE06's, which may itself be too wide."], "caution": "The crystal's structure or ground state is in some doubt; see the notes after the results.", "values": {"mean_charges_e": {"K": 0.91, "Pd": 1.87, "F": -0.62}, "mean_basin_volumes_Å3": {"K": 18.2, "Pd": 10.3, "F": 13.9}}, "structure": {"cell": {"a": 5.709, "c": 4.616}, "sites": [["K", "2d", "1/3", "2/3", 0.2835], ["Pd", "1a", 0, 0, 0], ["F", "6i", 0.1627, 0.8373, 0.7736]], "relaxed_in": "r²SCAN", "starting_structure": "a calculated one from the Materials Project"}, "ground_state": {"method": "r²SCAN", "program": "our DFT code", "energy_above_hull_meV_per_atom": 0, "magnetic_order": "none"}, "notes_on_the_results": {"notes": ["The remaining notes are on the crystal's structure and ground state.", "Learned potentials relaxed some other structures of this formula and put them higher, and DFT didn't calculate them, so one may still be lower."]}, "run_times": {"this_property": ["Our DFT code, r²SCAN single point with Bader charges (9 atoms, 384 k-points): 7 s on 4 vCPUs (AMD EPYC)."]}}